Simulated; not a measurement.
{"formula": "Li2MoO4", "space_group": "R-3", "property": "a calculation that gave no result", "of": "relaxed structure and ground state", "method": {"name": "AM05", "program": "VASP 6.6.1", "in_general": "The crystal is relaxed with density functional theory in VASP, a plane-wave PAW code, using AM05, a GGA functional, with spin. DFT starts from a learned potential's guess (PET-MAD or PET-OMat) where that lies near the starting structure, and from the starting structure too where the guess goes far. A few collinear magnetic orders are tried wherever a moment survives, and the relaxation keeps the starting symmetry unless such an order lowers it. All this is at 0 K, for perfectly ordered crystals, without zero-point energy, spin–orbit coupling, a Hubbard U or long-range dispersion forces. VASP gives the energies, forces and stresses, and our own optimiser moves the atoms and the cell, with the stress corrected for the finite cutoff."}, "notes": ["Its times may leave out other runs that it had begun."], "structure": {"relaxed_in": null, "starting_structure": "a measured one from the Crystallography Open Database", "before_relaxation": {"space_group": "R-3", "cell": {"a": 14.318, "c": 9.576}, "sites": [["Li", "18f", 0.0194, 0.2117, 0.4139], ["Li", "18f", 0.0242, 0.2136, 0.0851], ["Mo", "18f", 0.0193, 0.2151, 0.7494], ["O", "18f", 0.0019, 0.3283, 0.7487], ["O", "18f", 0.0875, 0.2138, 0.5965], ["O", "18f", 0.0889, 0.2145, 0.9019], ["O", "18f", 0.0996, 0.2098, 0.2502]]}}, "notes_on_the_results": {"notes": ["The electrons did not reach self-consistency."]}, "run_times": {"this_calculation": ["The learned potential PET-MAD, first guess at the structure, which DFT may not use (42 atoms): 11 s on 4 vCPUs (AMD EPYC).", "VASP, AM05 single point, with its SCF unconverged, 2 runs (42 atoms, 2×2×2 k-mesh, spin-polarised, light settings): 36 to 41 min each on 32 vCPUs (Intel Xeon).", "VASP, check of an input that wasn't run, unfinished: 1 s on 32 vCPUs (Intel Xeon).", "Together these used 41 vCPU-hours."]}}